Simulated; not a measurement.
{"formula": "Mg2Hf2Rh3", "space_group": "R-3m", "property": "electric field gradients and quadrupole couplings", "method": {"name": "r²SCAN", "program": "dft", "known_error": "In our tests on 74 crystals, 83 quadrupole couplings of various elements lay typically 10% from the measured ones, and within 25% four times in five, though small ones can be far off."}, "notes": ["The gradients are for atoms at rest. Vzz is the tensor's principal value of largest size. A coupling is the size of eQVzz/h, for the isotope's tabulated quadrupole moment Q (Stone, IAEA, INDC(NDS)-0833, 2021). A site's number counts its element's sites in the structure's order.", "Spin–orbit coupling is left out, which can move the gradients at and beside Hf. In our tests it moved some heavy elements' by next to nothing, and Bi's in Bi₂Se₃ by over half."], "caution": "Some of these results are doubtful; see the notes after them.", "structure": {"cell": {"a": 4.528, "c": 21.406}, "sites": [["Mg", "6c", 0, 0, 0.1312], ["Hf", "6c", 0, 0, 0.3819], ["Rh", "3a", 0, 0, 0], ["Rh", "6c", 0, 0, 0.2584]], "relaxed_in": "r²SCAN", "starting_structure": "a calculated one from the Alexandria database"}, "values": {"sites": {"Mg": {"Vzz_1e21_V_per_m2": -1.37, "asymmetry": 0.0, "Vzz_axis": "along c (towards a neighbouring Rh)", "isotope": "25Mg", "quadrupole_coupling_size_MHz": 6.58, "highest_NQR_line_MHz": 1.97}, "Hf": {"Vzz_1e21_V_per_m2": 20.5, "asymmetry": 0.0, "isotope": "177Hf", "quadrupole_coupling_size_MHz": 1671, "highest_NQR_line_MHz": 358}, "Rh1": {"Vzz_1e21_V_per_m2": -3.91, "asymmetry": 0.0}, "Rh2": {"Vzz_1e21_V_per_m2": 4.59, "asymmetry": 0.0}}}, "ground_state": {"method": "r²SCAN", "program": "dft", "energy_above_hull_meV_per_atom": 60, "magnetic_order": "none"}, "notes_on_the_results": {"notes": ["At Hf, Rh1 and Rh2, a coarser mesh of k-points may change the gradient by up to a quarter, or by 0.04 × 10²¹ V/m² where it is small."]}, "run_times": {"this_property": ["r²SCAN single point with electric field gradients (7 atoms, 4,000 k-points): 17 s on 16 vCPUs (AMD EPYC).", "r²SCAN single point with electric field gradients (7 atoms, 1,568 k-points): 26 s on 4 vCPUs (AMD EPYC).", "Together these used 6.3 vCPU-minutes."]}}